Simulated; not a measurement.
{"formula": "ScNi4Al8", "space_group": "I4/mmm", "property": "plasma frequency and Fermi velocity", "method": {"name": "r²SCAN", "program": "The DFT code and BoltzTraP2 26.3.1", "known_error": "In our tests on 28 metals, its plasma frequencies missed the measured ones by 13% in the median and were mostly too high, most of all in the magnets Fe and FeSn, at 1.7 and 2.6 times the measured."}, "notes": ["BoltzTraP2 interpolated the bands from 285 irreducible k-points. The sums over the Fermi surface are at 300 K, without spin–orbit coupling. The plasma frequency is Drude's, unscreened. All electrons are taken to have one mean free path λ, which isn't calculated. Correlations that make electrons heavier are left out."], "values": {"plasma_frequency_eV": 4.36, "rms_fermi_velocity_1e5_m_per_s": 5.4, "resistivity_times_mean_free_path_1e-16_ohm_m2": 15.4, "lowest_plasma_frequency_eV": 4.06, "highest_plasma_frequency_eV": 4.51, "resistivity_times_mean_free_path_along_best_axis_1e-16_ohm_m2": 14.9, "resistivity_times_mean_free_path_along_worst_axis_1e-16_ohm_m2": 16.4}, "structure": {"cell": {"a": 8.448, "c": 5.016}, "sites": [["Sc", "2a", 0, 0, 0], ["Ni", "8f", 0.25, 0.25, 0.25], ["Al", "8i", 0.3405, 0, 0], ["Al", "8j", 0.2797, 0.5, 0]], "relaxed_in": "r²SCAN", "starting_structure": "a calculated one from the Alexandria database"}, "ground_state": {"method": "r²SCAN", "program": "dft", "energy_above_hull_meV_per_atom": 8, "magnetic_order": "none"}, "notes_on_the_results": {"notes": ["The plasma frequency is 4.51 eV in the ab plane and 4.06 along c, with a root mean square of 4.36. On their own k-mesh, these sums have 0.34 states per eV and atom at the Fermi level.", "The resistivity times λ is 14.9 × 10⁻¹⁶ Ω m² in the ab plane and 16.4 along c, with a harmonic mean of 15.4."]}, "run_times": {"this_property": ["r²SCAN single point with band energies (13 atoms, 256 k-points, bands at 51 k-points): 17 s on 4 vCPUs (AMD EPYC).", "r²SCAN single point with band energies, 4 runs (13 atoms, 256 k-points): from 7 s (bands at 120 k-points) to 11 s (bands at 320 k-points) on 16 vCPUs (AMD EPYC), summing to 39 s.", "BoltzTraP2, band interpolation and Boltzmann transport, 3 runs (13 atoms, 6 bands): from 5 s (51 irreducible k-points) to 5 s (285 irreducible k-points) on 4 vCPUs (AMD EPYC), summing to 15 s.", "Together these used 13 vCPU-minutes."]}}